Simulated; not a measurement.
{"formula": "ZnInGaO4", "space_group": "R3m", "property": "a dopant's or impurity's charge states, levels and formation energy", "of": {"defect": "V on In's site"}, "series": ["Guests on In's site in ZnInGaO4 (R3m)", "V on In's site in different crystals"], "results": {"r²SCAN": {"method": {"name": "r²SCAN supercell at one k-point, searched from several starting structures in PBEsol, corrected for its size, and set against HSE06's band edges, with the energies of the states that are stable or nearly so from a larger supercell of 175 atoms", "program": "VASP 6.6.1 for the supercells and the alignment of the band edges, and our DFT code for the host's permittivities, gap in HSE06 and competing phases, with our own scripts for the search, the relaxations and the size correction", "known_error": "As it's run here, against 45 measured levels of 3d metals on a site (19 in Si or Ge), this method was 0.21 eV off on average, or 17% of the gap (101% at worst), and mostly too high, where guessing mid-gap is 24% off. Any that it didn't find in the gap (8) count as at its edge. That missed our pass mark, since it often mistook the change from one guest to another. As it's run here, 30 levels of 3d metals were 0.19 eV from measured ones on average, or 22% of their mean depth, and mostly too high. Any that it didn't find in the gap (1) count as at its edge. The tests of the method as it's run here weren't blind: the calculation, and our rules for which values count, were refined after results on those cases had been seen, though nothing was fitted to them. With earlier builds and no larger supercell, a blind test passed our mark on 28 levels of Ti to Cu, nearly all in tetrahedral semiconductors, whose depths were 0.18 eV from measured ones on average (21% of the mean depth), though both in gaps of over 3.5 eV were 0.8 eV too high. Formation energies were checked only for 8 interstitial 3d metals in Si, and were 0.43 eV (16%) from measured ones on average, and mostly too low.", "formation_energies": "They are VASP's, all lowered by 0.05 eV, which is our DFT code's difference from it on single points at a charge of +1, each with its own elements. That is because VASP's PAW files here are lighter."}, "values": {"host_band_gap_in_HSE06_eV": 3.03, "stable_charges": [2, 1, 0], "transition_levels": [{"charges": "+2/+1", "above_valence_band_eV": 1.4, "below_conduction_band_eV": 1.63}, {"charges": "+1/0", "above_valence_band_eV": 2.27, "below_conduction_band_eV": 0.76}], "formation_energy_with_fermi_level_at_valence_band_top_eV": {"+2": -3.02, "+1": -1.62, "0": 0.65}, "formation_energy_with_fermi_level_in_mid_gap_eV": -0.11, "growth_for_these_energies": {"favours_the_defect": "most", "chemical_potentials_from_elements_at_0_K_eV": {"V": -3.46, "In": -1.26}, "in_equilibrium_with": ["the phases into which the crystal would decompose, in its place", "solid ZnO from the Materials Project", "solid In₂O₃ from the Materials Project", "solid ZnV₂O₄ from the Materials Project"]}, "unpaired_electrons": {"+2": 0, "+1": 1, "0": 2}, "capture_of_a_carrier": {"charge_before": 2, "captures": "electron", "zero_phonon_line_eV": 1.63, "relaxation_energy_eV": 0.85, "mean_phonon_energy_meV": 67, "huang_rhys_factor": 12.6, "classical_barrier_to_nonradiative_capture_eV": 0.18, "emission_peak_if_radiative_eV": 0.78, "emission_width_at_300_K_eV": 0.6}}, "bader_charges": {"method": "Bader's partition of r²SCAN's density in our DFT code, on VASP's structures and spins, in units of e. They are usually much smaller than formal charges.", "by_the_cell's_charge": {"+2": {"guest": 2.38, "atom_that_it_replaces": 1.96, "nearest_neighbours": [{"element": "O", "count": 6, "mean_charge": -1.2, "in_the_perfect_crystal": -1.31}]}, "+1": {"guest": 2.24, "atom_that_it_replaces": 1.96, "nearest_neighbours": [{"element": "O", "count": 6, "mean_charge": -1.26, "in_the_perfect_crystal": -1.31}]}, "0": {"guest": 1.96, "atom_that_it_replaces": 1.96, "nearest_neighbours": [{"element": "O", "count": 6, "mean_charge": -1.3, "in_the_perfect_crystal": -1.31}]}}}, "second_code": {"method": "Our DFT code repeated the stable states in r²SCAN as single points on VASP's structures and spins, with its own PAW files and its own energies of the elements. It then searched each for a lower electronic state, with the spin free and the atoms held. The structures, the band edges, any change in a larger supercell and any hydrogen-like estimate are taken from the first calculation, so those aren't checked.", "levels_above_valence_band": {"(+2/+1)": {"VASP_eV": 1.4, "dft_eV": 1.48, "difference_as_percent_of_the_gap": 2.5}, "(+1/0)": {"VASP_eV": 2.27, "dft_eV": 2.31, "difference_as_percent_of_the_gap": 1.4}}, "formation_energy_from_the_elements_in_mid_gap": {"VASP_eV": -2.25, "dft_eV": -2.31, "difference_as_percent": -2.3}, "search_by_charge": {"+2": "It found no state more than 0.05 eV lower.", "+1": "It found no state more than 0.05 eV lower.", "0": "It found no state more than 0.05 eV lower."}}, "g0w0": {"method": "Our DFT code ran G₀W₀ from r²SCAN, without spin–orbit coupling, on the host's own cell, with a k-mesh of 9×9×3, and on the defect's closed shells, with the supercell's 63 sites and one k-point. A closed shell's quasiparticle gives the level with the atoms held, and our own code corrects that for the cell's size, taking its charge as a point. VASP's energy of the relaxation that follows is added where an electron leaves, and subtracted where one arrives. A level that takes several electrons at once is the mean of its steps. These levels weren't converged in the cell's size or checked against measurements, and a d or f level can depend strongly on the functional from which G₀W₀ starts.", "host's_gap_eV": 3.63, "levels": {"(+2/+1)": {"r²SCAN's_level_as_percent_of_HSE06's_gap": 46, "G₀W₀'s_level_above_its_valence_band_eV": 1.57, "as_percent_of_its_gap": 43, "steps": [{"from_charge": 2, "to_charge": 1, "G₀W₀'s_level_with_the_atoms_held_eV": 2.37, "r²SCAN's_relaxation_energy_eV": 0.85, "change_in_a_larger_supercell_eV": 0.05}]}}}}, "HSE06": {"method": {"name": "HSE06 supercell at one k-point, with the atoms relaxed from where r²SCAN left them after a search in PBEsol, and corrected for its size, with r²SCAN's changes of energy in a larger supercell of 175 atoms", "program": "Our DFT code, after the semilocal runs in VASP 6.6.1, with our own scripts for the search, the relaxations and the size correction", "known_error": "As it's run here, against 45 measured levels of 3d metals on a site (19 in Si or Ge), this method was 0.18 eV off on average, or 16% of the gap (101% at worst), where guessing mid-gap is 24% off. Any that it didn't find in the gap (7) count as at its edge. That missed our pass mark, since it often mistook the change from one guest to another. As it's run here, 30 levels of 3d metals were 0.18 eV from measured ones on average, or 21% of their mean depth. Any that it didn't find in the gap (5) count as at its edge. The tests of the method as it's run here weren't blind: the calculation, and our rules for which values count, were refined after results on those cases had been seen, though nothing was fitted to them."}, "values": {"host_band_gap_eV": 3.06, "stable_charges": [2, 1, 0], "transition_levels": [{"charges": "+2/+1", "above_valence_band_eV": 1.02, "below_conduction_band_eV": 2.04}, {"charges": "+1/0", "above_valence_band_eV": 1.94, "below_conduction_band_eV": 1.11}], "capture_of_a_carrier": {"charge_before": 0, "captures": "hole", "zero_phonon_line_eV": 1.94, "relaxation_energy_eV": 0.97, "mean_phonon_energy_meV": 65, "huang_rhys_factor": 14.9, "classical_barrier_to_nonradiative_capture_eV": 0.25, "emission_peak_if_radiative_eV": 0.97, "emission_width_at_300_K_eV": 0.64}}}, "DD-RSH-CAM": {"method": {"name": "DD-RSH-CAM supercell at one k-point, with the atoms relaxed from where r²SCAN left them after a search in PBEsol, and corrected for its size, with r²SCAN's changes of energy in a larger supercell of 175 atoms", "program": "Our DFT code, after the semilocal runs in VASP 6.6.1, with our own scripts for the search, the relaxations and the size correction", "known_error": "As it's run here, against 42 measured levels of 3d metals on a site (19 in Si or Ge), this method was 0.23 eV off on average, or 19% of the gap (89% at worst), where guessing mid-gap is 24% off. Any that it didn't find in the gap (7) count as at its edge. That missed our pass mark, since it often mistook the change from one guest to another. It gave no value for 3 more. As it's run here, 27 levels of 3d metals were 0.44 eV from measured ones on average, or 51% of their mean depth. We count that as a miss. Any that it didn't find in the gap (7) count as at its edge. It gave no value for 3 more, which may be the harder ones. The tests of the method as it's run here weren't blind: the calculation, and our rules for which values count, were refined after results on those cases had been seen, though nothing was fitted to them."}, "values": {"host_band_gap_eV": 4.49, "stable_charges": [2, 1, 0], "transition_levels": [{"charges": "+2/+1", "above_valence_band_eV": 1.38, "below_conduction_band_eV": 3.11}, {"charges": "+1/0", "above_valence_band_eV": 2.42, "below_conduction_band_eV": 2.06}], "capture_of_a_carrier": {"charge_before": 0, "captures": "hole", "zero_phonon_line_eV": 2.42, "relaxation_energy_eV": 1.19, "mean_phonon_energy_meV": 66, "huang_rhys_factor": 18.1, "classical_barrier_to_nonradiative_capture_eV": 0.32, "emission_peak_if_radiative_eV": 1.23, "emission_width_at_300_K_eV": 0.71}}}}, "agreement": "The functionals r²SCAN, HSE06 and DD-RSH-CAM agree that this defect can turn positive (a donor level), and that it is stable at a charge of +2, +1 and 0. A level counts here however deep it is, and needn't dope the crystal. Of the levels that can be compared, (+1/0) differs most: r²SCAN, HSE06 and DD-RSH-CAM put it 75%, 63% and 54% of the way up their gaps, and differ by 21% of the gap. These results aren't independent: the hybrids start from r²SCAN's structures and spins, or from each other's, and try no other charge, and r²SCAN takes HSE06's band edges.", "formation_energy_from_the_elements_in_mid_gap": {"about": "The guest comes from its element at 0 K, and any atom that it replaces returns to its own, so no compound limits their chemical potentials. The Fermi level is in the middle of HSE06's gap, and each method has its own lowest charge there. The elements have r²SCAN's structures and magnetic orders in each method, but for weak moments and moves worth under 0.05 eV, and any change that r²SCAN found in a larger supercell is added in each. Unless it's noted otherwise, the r²SCAN and rev-vdW-DF2 values are VASP's, shifted by our DFT code's difference from it on single points in r²SCAN. The HSE06 value comes from the same code and supercells as its levels, with no dispersion forces. The rev-vdW-DF2 value comes from single points in VASP on r²SCAN's structures and spins, at each charge within 0.5 eV of the lowest in r²SCAN. HSE06's and rev-vdW-DF2's formation energies haven't been checked against measurements. The charge in mid-gap is +1 in r²SCAN, +1 in HSE06, +2 in rev-vdW-DF2. HSE06's value rests on elemental V, and a hybrid is poorly suited to a metal with partly filled d bands.", "r²SCAN": {"program": "VASP, shifted towards our DFT code", "charge": 1, "energy_eV": -2.31}, "HSE06": {"program": "our DFT code", "charge": 1, "energy_eV": -2.92, "by_charge_with_fermi_level_at_valence_band_top_eV": {"+2": -5.47, "+1": -4.45, "0": -2.51}}, "rev-vdW-DF2": {"program": "VASP, shifted towards our DFT code", "charge": 2, "energy_eV": -2.55}, "agreement": {"on_the_sign": "they agree", "spread_eV": 0.61, "spread_as_percent_of_the_mean_size": 24}}, "explaining_quantities": {"about": "These are for the first supercell, and the charges that came out stable, except those whose energy is only an estimate. Each functional relaxes from the last one's structure, and stops once it's predicted to gain under 8 meV more (16 in r²SCAN, after its first step), so distances may be a few hundredths of an Å off its own minimum, or still the last one's. One k-point can split bonds that should be equal, by as much as 6% for a soft centre in a narrow gap, and so a splitting of that size doesn't show a real distortion. A guest's move off its site may be false too. Orbitals are Kohn–Sham ones at the supercell's one k-point, which misses the band edges, and count from that functional's own valence-band top with no correction for the cell's charge, so they aren't transition levels. The nearest atoms needn't all be bonded.", "host_band_edges_on_r²SCAN's_structure_with_the_mean_potentials_aligned": {"r²SCAN": {"valence_band_top_eV": 0.0, "conduction_band_bottom_eV": 1.76}, "HSE06": {"valence_band_top_eV": -0.96, "conduction_band_bottom_eV": 2.07}}, "host_static_permittivity_in_r²SCAN_principal_values": [9.4, 9.4, 13.0], "r²SCAN": {"moments_and_shares": "within VASP's atomic spheres", "nearest_atoms_of_the_replaced_atom_Å": {"O": [2.18, 2.19, 2.19, 2.19, 2.19, 2.19]}, "by_charge": {"+2": {"nearest_atoms_Å": {"O": [1.81, 1.82, 1.82, 2.05, 2.07, 2.12]}, "guest_off_its_site_Å": 0.2, "largest_move_of_a_host_atom_Å": 0.3, "the_cell's_moment_μB": 0, "highest_filled_orbital": {"eV": -0.14, "percent_on_the_guest": 0}, "lowest_empty_orbital": {"eV": 1.33, "percent_on_the_guest": 78}}, "+1": {"nearest_atoms_Å": {"O": [1.94, 1.96, 2.0, 2.01, 2.02, 2.04]}, "guest_off_its_site_Å": 0.03, "largest_move_of_a_host_atom_Å": 0.24, "the_cell's_moment_μB": 1, "moment_on_the_guest_μB": 1.0, "highest_filled_orbital": {"eV": 0.63, "percent_on_the_guest": 76}, "lowest_empty_orbital": {"eV": 1.57, "percent_on_the_guest": 83}}, "0": {"nearest_atoms_Å": {"O": [2.04, 2.04, 2.06, 2.06, 2.11, 2.12]}, "guest_off_its_site_Å": 0.01, "largest_move_of_a_host_atom_Å": 0.15, "the_cell's_moment_μB": 2, "moment_on_the_guest_μB": 1.85, "highest_filled_orbital": {"eV": 1.53, "percent_on_the_guest": 86}, "lowest_empty_orbital": {"eV": 2.59, "percent_on_the_guest": 90}}}}, "HSE06": {"moments_and_shares": "Hirshfeld's and Voronoi's, in our DFT code", "nearest_atoms_of_the_replaced_atom_Å": {"O": [2.18, 2.18, 2.18, 2.18, 2.19, 2.19]}, "by_charge": {"+2": {"nearest_atoms_Å": {"O": [1.73, 1.75, 1.76, 2.12, 2.13, 2.19]}, "guest_off_its_site_Å": 0.28, "largest_move_of_a_host_atom_Å": 0.35, "the_cell's_moment_μB": 0, "highest_filled_orbital": {"eV": -0.13, "percent_on_the_guest": 0}, "lowest_empty_orbital": {"eV": 3.05, "percent_on_the_guest": 70}}, "+1": {"nearest_atoms_Å": {"O": [1.92, 1.95, 1.98, 1.99, 2.01, 2.03]}, "guest_off_its_site_Å": 0.03, "largest_move_of_a_host_atom_Å": 0.25, "the_cell's_moment_μB": 1, "moment_on_the_guest_μB": 0.96, "highest_filled_orbital": {"eV": 0.14, "percent_on_the_guest": 45}, "lowest_empty_orbital": {"eV": 3.29, "percent_on_the_guest": 76}}, "0": {"nearest_atoms_Å": {"O": [2.05, 2.05, 2.07, 2.07, 2.1, 2.11]}, "guest_off_its_site_Å": 0.01, "largest_move_of_a_host_atom_Å": 0.13, "the_cell's_moment_μB": 2, "moment_on_the_guest_μB": 1.83, "highest_filled_orbital": {"eV": 0.98, "percent_on_the_guest": 72}, "lowest_empty_orbital": {"eV": 4.08, "percent_on_the_guest": 1}}}}, "DD-RSH-CAM": {"moments_and_shares": "Hirshfeld's and Voronoi's, in our DFT code", "nearest_atoms_of_the_replaced_atom_Å": {"O": [2.18, 2.18, 2.18, 2.18, 2.19, 2.19]}, "by_charge": {"+2": {"nearest_atoms_Å": {"O": [1.71, 1.73, 1.74, 2.12, 2.13, 2.2]}, "guest_off_its_site_Å": 0.28, "largest_move_of_a_host_atom_Å": 0.38, "the_cell's_moment_μB": 0, "highest_filled_orbital": {"eV": -0.08, "percent_on_the_guest": 0}, "lowest_empty_orbital": {"eV": 4.85, "percent_on_the_guest": 69}}, "+1": {"nearest_atoms_Å": {"O": [1.91, 1.94, 1.97, 1.99, 2.0, 2.03]}, "guest_off_its_site_Å": 0.03, "largest_move_of_a_host_atom_Å": 0.26, "the_cell's_moment_μB": 1, "moment_on_the_guest_μB": 0.98, "highest_filled_orbital": {"eV": -0.07, "percent_on_the_guest": 4}, "lowest_empty_orbital": {"eV": 5.27, "percent_on_the_guest": 72}}, "0": {"nearest_atoms_Å": {"O": [2.07, 2.07, 2.09, 2.09, 2.09, 2.1]}, "guest_off_its_site_Å": 0.01, "largest_move_of_a_host_atom_Å": 0.11, "the_cell's_moment_μB": 2, "moment_on_the_guest_μB": 1.86, "highest_filled_orbital": {"eV": 0.21, "percent_on_the_guest": 40}, "lowest_empty_orbital": {"eV": 5.56, "percent_on_the_guest": 1}}}}}, "structure": {"host": {"relaxed_in": "r²SCAN", "relaxed_by": "our DFT code", "cell": {"a": 3.311, "c": 25.765}, "sites": [["Zn", "3a", 0, 0, 0], ["In", "3a", 0, 0, 0.2157], ["Ga", "3a", 0, 0, 0.4317], ["O", "3a", 0, 0, 0.0977], ["O", "3a", 0, 0, 0.3553], ["O", "3a", 0, 0, 0.5074], ["O", "3a", 0, 0, 0.9235]], "starting_structure": "a calculated one from the Materials Project"}, "defect_in_r²SCAN": {"supercell_vectors_Å": [[-4.966, -8.601, 0.0], [4.966, -8.601, 0.0], [-1.655, -4.779, 8.588]], "the_16_nearest_atoms_from_the_guest_by_charge_Å": {"+2": [["O", -1.38, 0.8, 0.86], ["O", 0.03, -1.61, 0.84], ["O", 1.42, 0.79, 0.83], ["O", -1.43, -0.84, -1.21], ["O", 0.01, 1.67, -1.21], ["O", 1.49, -0.86, -1.23], ["In", -3.3, -0.03, -0.28], ["In", -1.62, 2.88, -0.28], ["In", -1.65, -2.86, -0.26], ["In", 1.66, 2.87, -0.26], ["In", 1.7, -2.86, -0.29], ["In", 3.33, -0.04, -0.29], ["O", 0.02, 0.0, -3.4], ["O", 0.05, -0.02, 3.43], ["Zn", 1.67, 0.94, 2.87], ["Zn", 0.03, -1.91, 2.88]], "+1": [["O", 0.0, -1.68, 0.97], ["O", 1.47, 0.85, 0.98], ["O", -1.49, 0.87, 1.0], ["O", -0.01, 1.71, -1.06], ["O", -1.49, -0.84, -1.07], ["O", 1.5, -0.86, -1.08], ["O", 0.0, 0.0, -3.21], ["In", -3.3, 0.01, -0.05], ["In", 1.66, -2.85, -0.07], ["In", 3.3, 0.0, -0.07], ["In", -1.65, 2.86, -0.05], ["In", -1.66, -2.85, -0.06], ["In", 1.64, 2.86, -0.06], ["Zn", 0.0, -1.88, 2.97], ["Zn", 1.63, 0.95, 2.97], ["Zn", -1.63, 0.95, 3.0]], "0": [["O", 0.01, -1.77, 1.01], ["O", 1.54, 0.87, 1.01], ["O", -0.03, 1.77, -1.05], ["O", -1.55, -0.86, -1.05], ["O", -1.59, 0.92, 1.04], ["O", 1.58, -0.91, -1.07], ["O", 0.0, 0.0, -3.16], ["In", 1.64, 2.84, -0.02], ["In", 3.28, -0.01, -0.02], ["In", -1.65, -2.84, -0.02], ["In", 1.65, -2.84, -0.02], ["In", -1.65, 2.84, 0.0], ["In", -3.29, 0.01, -0.01], ["Zn", 1.63, 0.95, 2.98], ["Zn", -0.01, -1.89, 2.98], ["Zn", -1.65, 0.95, 3.01]]}}}, "notes": {"on all the methods": ["Charges from +2 to −2 were calculated, in a supercell of 63 atoms whose images lie 9.9 Å apart. There, at one mean-value k-point, away from Γ, VASP relaxed 41 defect structures with PBEsol, and then, with r²SCAN, the best at each charge that the defect held. A relaxation stops, often at its first step in the second functional, once it is predicted to gain under 4 meV more in the first or 8 meV in the second (16 after its first step), and that gain is counted. One that runs out of steps may have up to 50 meV left. The size correction (after Kumagai and Oba) uses a static permittivity of 9.4 to 13.0 by axis. Of the structures in PBEsol, 12 began from random distortions, at charges of +2, +1 and 0. Where PBEsol left other forms near the best there, the lowest few were relaxed in r²SCAN too. That stage found no clearly lower state that is counted.", "Only the nearest neighbours are listed, so longer bonds may be left out.", "Every value leaves out spin–orbit coupling, which in r²SCAN narrows the host's gap by 0.02 eV (1%).", "The host was relaxed with its symmetry kept. On a coarser k-mesh that both codes took, VASP's gap with the supercell's PAW files differs from our DFT code's in HSE06 by −0.051 eV (−1.7%), and in DD-RSH-CAM by −0.065 eV (−1.5%). The conduction-band bottom is set by our DFT code's gap, so depths below it from VASP's cells would change by as much against VASP's own.", "DD-RSH-CAM's share of exact exchange comes from the electronic permittivity in r²SCAN, and wasn't made self-consistent. Fitted to the screening in the random-phase approximation on r²SCAN's bands, its inverse range is 1.45 Å⁻¹.", "The search can still miss a lower structure. In 91 settled defects of a random sample, twelve further random starting structures at each charge that they held lowered the least energy at some Fermi level by over 0.1 eV in 11, in r²SCAN's first supercell. The median of those falls was 0.4 eV (17% of the gap), and the largest 1.9 eV. Counting unstable charges too, 27 of 424 states fell by over 0.1 eV. This record's values include no such further random structures.", "To scale any error here, 0.1 eV is 3.3% of this crystal's gap in HSE06. The tests and other runs of ours that the methods' notes cite mostly used earlier builds of the programs."], "on r²SCAN": ["Aligned by the mean electrostatic potential, HSE06's valence-band top lies 0.96 eV below r²SCAN's, and its conduction-band bottom 0.32 eV above r²SCAN's, whose gap is 1.76 eV with the supercell's settings. Unless it is said below, a deep level stays put while those edges move, so its depth changes by that edge's shift.", "With r²SCAN, VASP also relaxed the states that are stable or nearly so in a larger supercell, of 175 atoms whose images lie 12.8 Å apart, and corrected them likewise. That changed their energies by −0.10 eV at +2, −0.05 eV at +1 and −0.01 eV at 0. The results include those changes, while the structures and the relaxation that follows a capture are the first cell's. Any other charge takes the change of the nearest one that was repeated. Counting from the valence-band top, the first cell alone gave (+2/+1) at 1.35 eV; (+1/0) at 2.23 eV.", "At a charge of +2, it has 6 O at 1.81 to 2.12 Å, where In had 6 O at 2.19 Å. At a charge of +1, with one unpaired electron and 90% of the atoms' spin on one V, it has 6 O at 1.94 to 2.04 Å, where In had 6 O at 2.19 Å. At a charge of 0, with two unpaired electrons and 94% of the atoms' spin on one V, it has 6 O at 2.04 to 2.12 Å, where In had 6 O at 2.19 Å.", "These energies put the crystal 22 meV per atom above its competing phases of other formulas, which is within the functional's error, so it is taken as level with them, which narrows the chemical potentials' range or fixes them.", "At a charge of +2 the defect can capture an electron from the conduction-band bottom, which frees 1.63 eV. The atoms then move, by 2.5 amu^½ Å in mass-weighted distance, and give 0.85 eV to phonons, so the emission peaks at 0.78 eV. Of that relaxation, 0.29 eV is the correction for the cell's size, mostly for the ions' polarisation beyond it. The motion and its forces are only those within the cell. By the forces that set off that motion, the phonons' mean energy is 67 meV, and so the Huang–Rhys factor is 13. That makes the band 0.56 eV wide at half its height in the cold, and 0.60 eV at 300 K. The two states' parabolas cross 0.18 eV up, which is the classical barrier to capture without light. Any error in HSE06's gap passes into these energies. Stiff modes rule the phonons' mean energy, so the Huang–Rhys factor is a lower bound. This isn't the light of a transition within V's own d or f shells, which wasn't calculated. In our tests of an earlier version of this method in GaN, emission peaks were 0.15 to 0.9 eV too low, or 4 to 26% of its gap.", "Where V has a partly filled d or f shell, its levels are less sure, since r²SCAN misplaces such a shell.", "No formation energy is given at a charge of −2, where the spin that lay lowest in PBEsol had some of its charge in a band, so that the one that was kept may be an excited state.", "O₂ is taken as no richer than at 1000 K and 1 bar, and all else is at 0 K. With the Fermi level less than 1.62 eV above the valence-band top its energy is below zero, so it would form until it had pushed the Fermi level back.", "HSE06 often makes so wide a gap too narrow, by a few tenths of an eV or, in the widest, by over 2 eV, so levels may lie further from one edge or both than is given, and one just inside the true gap may be missed. The edges' error also passes into the formation energies of charged states, and of those with a shallow or localised carrier.", "The chemical potentials rest on energies at 0 K in r²SCAN, by our DFT code, of the elements, the host and any competing phases, each relaxed within its symmetry and searched for lower magnetic states in small cells. Those phases were picked from lists of known and predicted crystals by earlier calculations and learned potentials' estimates, so one may have been missed. Unmeasured cells that seem to be only the host with a little of the guest weren't counted.", "The formation energy depends only on the difference between the two chemical potentials, and other pairs may give the same."], "on HSE06": ["Our DFT code then relaxed the perfect cell and five of the defect's structures in HSE06, on the same lattice. The perfect cell's atoms moved by up to 0.01 Å, which gained 0.02 eV, and the defect's structures were given the same moves beforehand. The valence-band top and the gap of 3.06 eV are HSE06's by our DFT code for the crystal's own cell, whose atoms were relaxed likewise, but on a k-mesh and with its symmetry kept. That widened the gap by 0.03 eV.", "At each structure's end our DFT code searched for a lower electronic state, with the net spin free. The atoms were held in that search, so it can miss a state that is lower only once they have moved. For the states that count it found none more than 0.03 eV lower.", "With r²SCAN, VASP also relaxed the states that are stable or nearly so in a larger supercell, of 175 atoms whose images lie 12.8 Å apart, and corrected them likewise. That changed their energies by −0.10 eV at +2, −0.05 eV at +1 and −0.01 eV at 0. HSE06 wasn't run in that cell, and its energies at those charges are given the same changes. Any other charge takes the change of the nearest one that was repeated.", "As the Fermi level rises through the gap, the defect's charge goes from +2 to +1, then 0. (+2/+1) lies 1.02 eV above the valence-band top and 2.04 eV below the conduction-band bottom. (+1/0) lies 1.94 eV above the valence-band top and 1.11 eV below the conduction-band bottom. No negative state was found to be stable in the gap.", "Counting from the valence-band top, the study from r²SCAN's energies, in HSE06's gap of 3.03 eV on r²SCAN's structure, has (+2/+1) at 1.40 eV; (+1/0) at 2.27 eV.", "At a charge of +2, it has 6 O at 1.73 to 2.19 Å, where In had 6 O at 2.18 Å, and lies 0.3 Å off the site. At a charge of +1, with one unpaired electron and 93% of the atoms' spin on one V, it has 6 O at 1.92 to 2.03 Å, where In had 6 O at 2.18 Å. At a charge of 0, with two unpaired electrons and 92% of the atoms' spin on one V, it has 6 O at 2.05 to 2.11 Å, where In had 6 O at 2.18 Å.", "In HSE06 some of the charge is in a band at a charge of −2, so that state is left out.", "The defect's own relaxation in HSE06 gained 0.12 eV at +2, 0.02 eV at +1 and 0.03 eV at 0.", "At a charge of 0 the defect can capture a hole from the valence-band top, which frees 1.94 eV. The atoms then move, by 1.4 amu^½ Å in mass-weighted distance, and give 0.97 eV to phonons, so the emission peaks at 0.97 eV. Of that relaxation, 0.34 eV is the correction for the cell's size, mostly for the ions' polarisation beyond it. The motion and its forces are only those within the cell. By the forces that set off that motion, the phonons' mean energy is 65 meV, and so the Huang–Rhys factor is 15. That makes the band 0.59 eV wide at half its height in the cold, and 0.64 eV at 300 K. The two states' parabolas cross 0.25 eV up, which is the classical barrier to capture without light. Any error in HSE06's gap passes into these energies. Stiff modes rule the phonons' mean energy, so the Huang–Rhys factor is a lower bound. This isn't the light of a transition within V's own d or f shells, which wasn't calculated. This hybrid's light, as it's calculated here, wasn't checked against measurement.", "Where V has a partly filled d or f shell, its levels are less sure, since its starting structures and spins come from semilocal functionals, and a hybrid too can misplace such a shell.", "HSE06 often makes so wide a gap too narrow, by a few tenths of an eV or, in the widest, by over 2 eV, so levels may lie further from one edge or both than is given, and one just inside the true gap may be missed."], "on DD-RSH-CAM": ["Our DFT code then relaxed the perfect cell and five of the defect's structures in DD-RSH-CAM, on the same lattice. The perfect cell's atoms moved by up to 0.02 Å, which gained 0.06 eV, and the defect's structures were given the same moves beforehand. The valence-band top and the gap of 4.49 eV are DD-RSH-CAM's by our DFT code for the crystal's own cell, whose atoms were relaxed likewise, but on a k-mesh and with its symmetry kept. That widened the gap by 0.06 eV. DD-RSH-CAM's share of exact exchange falls from 100% at short range to 24% at long range, which is the inverse of the crystal's electronic permittivity, and is half way between at 0.3 Å.", "At each structure's end our DFT code searched for a lower electronic state, with the net spin free. The atoms were held in that search, so it can miss a state that is lower only once they have moved. For the states that count it found none more than 0.03 eV lower.", "With r²SCAN, VASP also relaxed the states that are stable or nearly so in a larger supercell, of 175 atoms whose images lie 12.8 Å apart, and corrected them likewise. That changed their energies by −0.10 eV at +2, −0.05 eV at +1 and −0.01 eV at 0. DD-RSH-CAM wasn't run in that cell, and its energies at those charges are given the same changes. Any other charge takes the change of the nearest one that was repeated.", "As the Fermi level rises through the gap, the defect's charge goes from +2 to +1, then 0. (+2/+1) lies 1.38 eV above the valence-band top and 3.11 eV below the conduction-band bottom. (+1/0) lies 2.42 eV above the valence-band top and 2.06 eV below the conduction-band bottom. No negative state was found to be stable in the gap.", "Counting from the valence-band top, the study from r²SCAN's energies, in HSE06's gap of 3.0 eV, has (+2/+1) at 1.40 eV; (+1/0) at 2.27 eV. That puts (+2/+1) 1.63 eV and (+1/0) 0.76 eV below HSE06's conduction-band bottom.", "At a charge of +2, it has 6 O at 1.71 to 2.20 Å, where In had 6 O at 2.18 Å, and lies 0.3 Å off the site. At a charge of +1, with one unpaired electron and 95% of the atoms' spin on one V, it has 6 O at 1.91 to 2.03 Å, where In had 6 O at 2.18 Å. At a charge of 0, with two unpaired electrons and 93% of the atoms' spin on one V, it has 6 O at 2.08 Å, where In had 6 O at 2.18 Å.", "In DD-RSH-CAM some of the charge is in a band at a charge of −2, so that state is left out.", "The defect's own relaxation in DD-RSH-CAM gained 0.20 eV at +2, 0.02 eV at +1 and 0.05 eV at 0.", "At a charge of 0 the defect can capture a hole from the valence-band top, which frees 2.42 eV. The atoms then move, by 1.6 amu^½ Å in mass-weighted distance, and give 1.19 eV to phonons, so the emission peaks at 1.23 eV. Of that relaxation, 0.35 eV is the correction for the cell's size, mostly for the ions' polarisation beyond it. The motion and its forces are only those within the cell. By the forces that set off that motion, the phonons' mean energy is 66 meV, and so the Huang–Rhys factor is 18. That makes the band 0.66 eV wide at half its height in the cold, and 0.71 eV at 300 K. The two states' parabolas cross 0.32 eV up, which is the classical barrier to capture without light. Any error in DD-RSH-CAM's gap passes into these energies. Stiff modes rule the phonons' mean energy, so the Huang–Rhys factor is a lower bound. This isn't the light of a transition within V's own d or f shells, which wasn't calculated. This hybrid's light, as it's calculated here, wasn't checked against measurement.", "Where V has a partly filled d or f shell, its levels are less sure, since its starting structures and spins come from semilocal functionals, and a hybrid too can misplace such a shell.", "In our tests on oxides of Zn, Cd or main-group metals, DD-RSH-CAM's gap was usually wider than the measured one, in nine of them by 0.7 eV on average. So this gap may be too wide, and levels may lie nearer one edge or both than is given."]}, "run_times": ["HSE06 single point, with a search for lower states, in our DFT code (63 atoms): 171 s on 8 vCPUs (AMD EPYC).", "HSE06 relaxation, with a search for lower states, in our DFT code (63 atoms): 124 s on 8 vCPUs (AMD EPYC).", "HSE06 band edges of the host in our DFT code (7 atoms): 11 s on 16 vCPUs (AMD EPYC).", "HSE06 relaxation of the host's own cell in our DFT code (7 atoms): 36 s on 8 vCPUs (AMD EPYC).", "HSE06 band edges of the host in our DFT code (7 atoms): 19 s on 8 vCPUs (AMD EPYC).", "HSE06 relaxation, with a search for lower states, in our DFT code, 2 runs (63 atoms): 17 to 29 s each on one H200.", "HSE06 relaxation, with a search for lower states, in our DFT code, 3 runs (63 atoms): 26 to 39 s each on one H100.", "DD-RSH-CAM single point, with a search for lower states, in our DFT code (63 atoms): 296 s on 8 vCPUs (AMD EPYC).", "DD-RSH-CAM relaxation, with a search for lower states, in our DFT code (63 atoms): 214 s on 8 vCPUs (AMD EPYC).", "DD-RSH-CAM band edges of the host in our DFT code (7 atoms): 19 s on 16 vCPUs (AMD EPYC).", "DD-RSH-CAM relaxation of the host's own cell in our DFT code (7 atoms): 60 s on 8 vCPUs (AMD EPYC).", "DD-RSH-CAM band edges of the host in our DFT code (7 atoms): 63 s on 8 vCPUs (Intel Xeon).", "DD-RSH-CAM relaxation, with a search for lower states, in our DFT code, 3 runs (63 atoms): 27 to 60 s each on one H200.", "DD-RSH-CAM relaxation, with a search for lower states, in our DFT code, 2 runs (63 atoms): 56 to 70 s each on one H100.", "HSE06 single point, with a search for lower states, in our DFT code (63 atoms): 24 s on one H100.", "DD-RSH-CAM single point, with a search for lower states, in our DFT code (63 atoms): 39 s on one H100.", "HSE06 single point of a reference in our DFT code, 2 runs (1 atoms): 21 to 26 s each on 8 vCPUs (AMD EPYC).", "r²SCAN single point, with a search for lower states, in our DFT code, 4 runs (63 atoms): 30 to 148 s each on 8 vCPUs (AMD EPYC).", "r²SCAN single point of a reference in our DFT code, 2 runs (1 atoms): 3 to 4 s each on 8 vCPUs (AMD EPYC).", "G₀W₀ of the host in our DFT code (7 atoms): 39 s on 16 vCPUs (AMD EPYC).", "G₀W₀ of a doped supercell in our DFT code (63 atoms): 69 s on 16 vCPUs (AMD EPYC)."]}